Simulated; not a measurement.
{"material": "CaPd5", "space_group": "P6/mmm (191)", "method": "Plane-wave PAW DFT in our DFT code, on a perfect, fully ordered crystal, which may really be disordered, or stable only at another pressure or temperature. The main method, r²SCAN, relaxed it at 0 K within its space group, and searched its primitive cell for a lower electronic or magnetic state. Its Fermi surface is in r²SCAN, PBEsol, LAK (the meta-GGA of Lebeda, Aschebrock and Kümmel), HSE06 and r²SCAN with spin–orbit coupling, all from that structure and any moments, with no further search. Spin–orbit coupling is left out unless it's named. The interpolated bands were cut into sheets at a row of energies, for a thermal mean at 295 K, and Chambers's formula was summed over the electrons' semiclassical orbits on them, without magnetic breakdown. Except in any section on phonons, the scattering isn't calculated. Every state is assumed to have either the same mean free path λ or the same relaxation time, whose size then cancels from the weak-field Hall coefficient. In r²SCAN, PBEsol, LAK, HSE06 and r²SCAN with spin–orbit coupling the sheets are the program's coarser ones, since the run with the usual ones failed. The Hall tensors for assumed scattering in r²SCAN, PBEsol, LAK, HSE06 and r²SCAN with spin–orbit coupling, at 295 K, and any bands' parts of them, come instead from further runs, in which our own code summed the weak-field limit of Chambers's formula over the sheets' triangles, with no orbits. Those sheets were cut at the usual accuracy, though in r²SCAN, PBEsol, LAK, HSE06 and r²SCAN with spin–orbit coupling without the program's optional refinement.", "definitions": "The Hall tensor R is that of E = (R B) × J, and is negative for electrons. Its mean is a third of its trace. The Hall density is 1/|eR|, from that mean, and counts the carriers only for a single round pocket. ρλ is the resistivity times an equal path, and its mean is that of the mean conductivity. The Hall mobility is the size of the mean R over the mean resistivity, so in an anisotropic metal it mixes directions. It's left out where the anisotropy is extreme, or puts it above the mobility for every choice of axes. The ballistic conductance is per area of the named plane. x lies along a, y in the plane of a and b, and z at right angles to both.", "tests": "Our tests, as shares of a Hall tensor's largest component (or of 0.5e-10 m³/C, if that is more), for assumed scattering: in the main method, finer meshes and sheets moved about 4,000 metals' tensors at 0 K by a median 0.3%, about one in 100 by over 10%, and the worst by 56%. Our own sum over the triangles stands in for the orbits where the usual sheets failed, where ρλ differs over tenfold between directions, or where the tensors at 0 and 295 K lie very far apart. In PBEsol, VASP with BoltzTraP2 repeated 131 cells of up to 8 atoms within a median 2.5% for equal paths and 5% for equal times, though a tenth were over about 20% off, and the worst 73%. The finer settings moved the mean transverse magnetoresistance at 100 T nm by a median 0.3% of itself and up to 20%, where it's over 0.001%. HSE06's k-mesh is twice as coarse as the others', and neither it nor the phonons' meshes were tested.", "lab_check": "Our Hall coefficients missed their lab check, which was fixed beforehand for equal paths. In 15 nonmagnetic compounds at room temperature, two of them silicides and none an aluminide, the main method's differed from the measured ones by a median 59%, with one sign wrong, and 5 of 14 elements' signs were wrong too. For equal times the compounds' differed by 57%, with no sign wrong. With the phonons' own scattering they differed by 39%, with no sign wrong, in the 14 that gave a value. Most of the measurements are of films or were read off figures, and three doubtful ones were left out. Other studies of three of our worst misses, which we looked for only afterwards, differ from those used by up to tenfold and lie nearer to ours, so these figures may overstate our errors up to twofold.", "series": ["The Ca–Pd system: Hall coefficients", "Crystals in P6/mmm with 2+3 Pd and 1 X in the primitive cell: Hall coefficients", "Crystals in P6/mmm with 1 Ca and 2+3 X in the primitive cell: Hall coefficients"], "doubts": ["Some of these results are doubtful; see the notes after them."], "with_the_phonons'_scattering": "Its phonons weren't calculated, so its stability is unchecked too.", "Hall_coefficient_at_295_K_for_assumed_scattering_1e-10_m3_C": {"r²SCAN": {"equal_mean_free_paths": {"field along a": -0.061, "field along c": 1.15, "mean": 0.343}, "equal_relaxation_times": {"field along a": -1.02, "field along c": 0.153, "mean": -0.628}}, "PBEsol": {"equal_mean_free_paths": {"field along a": -0.039, "field along c": 0.943, "mean": 0.288}, "equal_relaxation_times": {"field along a": -0.678, "field along c": 0.118, "mean": -0.413}}, "LAK": {"equal_mean_free_paths": {"field along a": -0.06, "field along c": 1.49, "mean": 0.458}, "equal_relaxation_times": {"field along a": -1.64, "field along c": 0.248, "mean": -1.01}}, "HSE06": {"equal_mean_free_paths": {"field along a": 0.13, "field along c": 1.24, "mean": 0.5}, "equal_relaxation_times": {"field along a": -1.66, "field along c": 0.277, "mean": -1.01}}, "r²SCAN with spin–orbit coupling": {"equal_mean_free_paths": {"field along a": -0.043, "field along c": 1.24, "mean": 0.385}, "equal_relaxation_times": {"field along a": -1.19, "field along c": 0.179, "mean": -0.732}}}, "its_mean_for_equal_paths": {"sign": "All 5 methods with a value have it positive, though they share that assumption.", "range_across_methods_1e-10_m3_C": 0.212, "as_percent_of_their_mean_size": 54.0, "equal_times_give_the_opposite_sign_in": ["r²SCAN", "PBEsol", "LAK", "HSE06", "r²SCAN with spin–orbit coupling"]}, "by_band_in_r²SCAN_for_equal_paths": {"about": "The bands near the Fermi level, upwards in energy, but for those with next to no part. Two that a screw axis sticks together on a face of the zone count as one.", "bands": [{"percent_of_the_conductivity": 1.4, "part_of_the_mean_Hall_coefficient_1e-10_m3_C": 0.177}, {"percent_of_the_conductivity": 7.1, "part_of_the_mean_Hall_coefficient_1e-10_m3_C": 0.542}, {"percent_of_the_conductivity": 49.9, "part_of_the_mean_Hall_coefficient_1e-10_m3_C": 1.19}, {"percent_of_the_conductivity": 41.4, "part_of_the_mean_Hall_coefficient_1e-10_m3_C": -1.49}, {"percent_of_the_conductivity": 0.2, "part_of_the_mean_Hall_coefficient_1e-10_m3_C": -0.073}]}, "magnetoresistance": {"about": "The rise of the resistivity in a field, in % and to no finer than 0.001, for equal paths. It depends only on the field times the path. A mean is over fields and currents along x, y and z. These values have no lab check.", "transverse_mean": {"r²SCAN": {"100 T nm": 2.1, "1000 T nm": 45.0}, "PBEsol": {"100 T nm": 2.2, "1000 T nm": 47.0}, "LAK": {"100 T nm": 2.1, "1000 T nm": 43.0}, "HSE06": {"100 T nm": 2.0, "1000 T nm": 41.0}, "r²SCAN with spin–orbit coupling": {"100 T nm": 1.9, "1000 T nm": 43.0}}, "longitudinal_mean": {"r²SCAN": {"100 T nm": 1.0, "1000 T nm": 18.0}, "PBEsol": {"100 T nm": 1.0, "1000 T nm": 19.0}, "LAK": {"100 T nm": 1.0, "1000 T nm": 17.0}, "HSE06": {"100 T nm": 1.0, "1000 T nm": 16.0}, "r²SCAN with spin–orbit coupling": {"100 T nm": 0.88, "1000 T nm": 18.0}}, "in_r²SCAN_at_100_T_nm": {"field along x": {"current along x": 1.3, "current along y": 2.4, "current along z": 1.4}, "field along y": {"current along x": 2.4, "current along y": 1.3, "current along z": 1.4}, "field along z": {"current along x": 2.5, "current along y": 2.5, "current along z": 0.53}}}, "Fermi_surface": {"r²SCAN": {"rho_lambda_1e-16_ohm_m2": {"along a": 12.2, "along c": 6.7, "mean": 9.6}, "mean_speed_1e5_m_s": 4.86, "ballistic_conductance_1e15_S_m2": {"(0001)": 0.902, "(10-10)": 0.616, "(11-20)": 0.631, "(10-11)": 0.866}}, "PBEsol": {"rho_lambda_1e-16_ohm_m2": {"along a": 11.9, "along c": 6.62, "mean": 9.4}, "mean_speed_1e5_m_s": 4.63, "ballistic_conductance_1e15_S_m2": {"(0001)": 0.916, "(10-10)": 0.634, "(11-20)": 0.65, "(10-11)": 0.882}}, "LAK": {"rho_lambda_1e-16_ohm_m2": {"along a": 12.7, "along c": 6.87, "mean": 9.9}, "mean_speed_1e5_m_s": 4.86, "ballistic_conductance_1e15_S_m2": {"(0001)": 0.876, "(10-10)": 0.592, "(11-20)": 0.605, "(10-11)": 0.842}}, "HSE06": {"rho_lambda_1e-16_ohm_m2": {"along a": 13.2, "along c": 7.14, "mean": 10.3}, "mean_speed_1e5_m_s": 5.98, "ballistic_conductance_1e15_S_m2": {"(0001)": 0.848, "(10-10)": 0.577, "(11-20)": 0.582, "(10-11)": 0.809}}, "r²SCAN with spin–orbit coupling": {"rho_lambda_1e-16_ohm_m2": {"along a": 12.6, "along c": 6.81, "mean": 9.8}, "mean_speed_1e5_m_s": 4.7, "ballistic_conductance_1e15_S_m2": {"(0001)": 0.89, "(10-10)": 0.605, "(11-20)": 0.617, "(10-11)": 0.848}}}, "at_0_K": {"Hall_coefficient_1e-10_m3_C": {"r²SCAN": {"equal_mean_free_paths": {"field along a": -0.088, "field along c": 1.26, "mean": 0.36}, "equal_relaxation_times": {"field along a": -0.979, "field along c": 0.231, "mean": -0.576}}}, "largest_change_of_a_component_with_finer_meshes_and_sheets_in_r²SCAN": {"equal_mean_free_paths": {"1e-10_m3_C": 0.015, "percent_of_the_largest_component": 1.2}, "equal_relaxation_times": {"1e-10_m3_C": 0.011, "percent_of_the_largest_component": 1.2}}}, "copper_calculated_likewise": {"Hall_coefficient_at_295_K_1e-10_m3_C": {"with_the_phonons'_scattering": {"r²SCAN": -0.399, "PBEsol": -0.389, "RPBE": -0.477}, "equal_mean_free_paths": {"r²SCAN": -0.357, "PBEsol": -0.358, "LAK": -0.35, "HSE06": -0.375}, "equal_relaxation_times": {"r²SCAN": -0.452, "PBEsol": -0.453, "LAK": -0.444, "HSE06": -0.472}}, "transverse_magnetoresistance_at_100_T_nm_percent": {"r²SCAN": 0.027, "PBEsol": 0.027, "LAK": 0.027, "HSE06": 0.028}}, "structure_in_r²SCAN": {"conventional_cell": {"lengths_A": [5.2953, 5.2953, 4.4236], "angles_deg": [90.0, 90.0, 120.0]}, "primitive_vectors_A": [[5.2953, 0.0, 0.0], [-2.6477, 4.5859, 0.0], [0.0, 0.0, 4.4236]], "fractional_sites": [["Ca", 0.0, 0.0, 0.0], ["Pd", 0.3333, 0.6667, 0.0], ["Pd", 0.6667, 0.3333, 0.0], ["Pd", 0.5, 0.0, 0.5], ["Pd", 0.0, 0.5, 0.5], ["Pd", 0.5, 0.5, 0.5]]}, "notes_on_the_results": {"doubts": ["In HSE06 the program warned of a possible lower state, with a gap or unpaired spins, though true metals can get that warning too. None was searched for.", "The mean Hall coefficient's sign depends on the scattering: r²SCAN's for equal paths is the opposite of that for equal times, and so may be wrong.", "In r²SCAN its bands' parts of the mean Hall coefficient for equal paths nearly cancel, so unequal scattering could change even its sign."]}, "run_times": ["r²SCAN relaxation of the crystal, with a search for lower electronic states, in our DFT code (6 atoms): 61 s on 32 vCPUs (AMD EPYC 9755).", "r²SCAN Fermi sheets at 295 K, with their orbits in a magnetic field, in our DFT code, in which at least one calculation stopped for want of memory: 33 s on 16 vCPUs (Intel Xeon).", "r²SCAN Fermi sheets at 295 K, with their orbits in a magnetic field, in our DFT code (6 atoms): 125 s on 16 vCPUs (Intel Xeon).", "r²SCAN Fermi sheets at 0 K, with their orbits in a magnetic field, in our DFT code, 2 runs (6 atoms): 30 to 111 s each on 16 vCPUs (Intel Xeon).", "PBEsol Fermi sheets at 295 K, with their orbits in a magnetic field, in our DFT code, in which at least one calculation stopped for want of memory: 22 s on 16 vCPUs (AMD EPYC).", "PBEsol Fermi sheets at 295 K, with their orbits in a magnetic field, in our DFT code (6 atoms): 51 s on 16 vCPUs (AMD EPYC).", "LAK Fermi sheets at 295 K, with their orbits in a magnetic field, in our DFT code, in which at least one calculation stopped for want of memory: 69 s on 16 vCPUs (Intel Xeon).", "LAK Fermi sheets at 295 K, with their orbits in a magnetic field, in our DFT code (6 atoms): 71 s on 16 vCPUs (Intel Xeon).", "HSE06 Fermi sheets at 295 K, with their orbits in a magnetic field, in our DFT code, in which at least one calculation stopped for want of memory: 118 s on 16 vCPUs (Intel Xeon).", "HSE06 Fermi sheets at 295 K, with their orbits in a magnetic field, in our DFT code (6 atoms): 119 s on 16 vCPUs (Intel Xeon).", "r²SCAN with spin–orbit coupling Fermi sheets at 295 K, with their orbits in a magnetic field, in our DFT code, in which at least one calculation stopped for want of memory: 161 s on 16 vCPUs (Intel Xeon).", "r²SCAN with spin–orbit coupling Fermi sheets at 295 K, with their orbits in a magnetic field, in our DFT code (6 atoms): 121 s on 16 vCPUs (Intel Xeon).", "r²SCAN Fermi sheets at 295 K, for the sum over their triangles, in our DFT code (6 atoms): 58 s on 16 vCPUs (AMD EPYC).", "PBEsol Fermi sheets at 295 K, for the sum over their triangles, in our DFT code (6 atoms): 98 s on 16 vCPUs (Intel Xeon).", "LAK Fermi sheets at 295 K, for the sum over their triangles, in our DFT code (6 atoms): 43 s on 16 vCPUs (AMD EPYC).", "HSE06 Fermi sheets at 295 K, for the sum over their triangles, in our DFT code (6 atoms): 101 s on 16 vCPUs (Intel Xeon).", "r²SCAN with spin–orbit coupling Fermi sheets at 295 K, for the sum over their triangles, in our DFT code (6 atoms): 100 s on 16 vCPUs (Intel Xeon)."]}